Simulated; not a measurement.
{"formula": "BaSe", "space_group": "Fm-3m", "property": "relaxed structure and ground state", "method": {"name": "r²SCAN0", "program": "dft", "in_general": "The crystal is relaxed with density functional theory in a plane-wave PAW code, using r²SCAN0, a hybrid of r²SCAN with a quarter of exact exchange, with spin. DFT starts from a learned potential's guess (PET-MAD or PET-OMat) where that lies near the starting structure, and from the starting structure too where the guess goes far. A few collinear magnetic orders are tried wherever a moment survives, and the relaxation keeps the starting symmetry unless such an order lowers it. All this is at 0 K, for perfectly ordered crystals, without zero-point energy, spin–orbit coupling, a Hubbard U or long-range dispersion forces. Here r²SCAN relaxes each crystal first and searches its magnetic orders. r²SCAN0 then relaxes it again on a coarser k-mesh, and its energy is corrected to the usual mesh by the change that r²SCAN shows between the two. In HSE06, where we tested it, that leaves an error of about 2 meV per atom in an insulator, and up to 20 in a metal. Where both functionals give a crystal no moments and a gap of over 0.15 eV, and r²SCAN shows that the coarser mesh displaces its structure, that is corrected in the same way."}, "structure": {"cell": {"a": 6.637}, "sites": [["Ba", "4a", 0, 0, 0], ["Se", "4b", 0.5, 0.5, 0.5]], "relaxed_in": "r²SCAN0", "starting_structure": "a measured one from the Crystallography Open Database", "before_relaxation": {"space_group": "Fm-3m", "cell": {"a": 6.6}, "sites": [["Ba", "4a", 0, 0, 0], ["Se", "4b", 0.5, 0.5, 0.5]]}}, "values": {"volume_Å3_per_atom": 36.55, "density_g_per_cm3": 4.91, "formation_energy_eV_per_atom": -2.518, "band_gap_eV": 3.73, "least_direct_gap_eV": 3.98, "magnetic_order": "none"}, "measured": ["Measured at an unlisted temperature: a = 6.600 Å (Wyckoff, Crystal Structures, volume 1, 1963; COD 9008601). The relaxed volume is 1.7% larger."], "notes_on_the_results": {"notes": ["Relaxed BaSe: space group Fm-3m, 2 atoms in the primitive cell, 36.55 Å³ per atom, 4.91 g/cm³", "Neighbours: Ba has 6 Se at 3.32 Å [BaSe₆ octahedron]. Se has 6 Ba at 3.32 Å.", "Formation energy: −2.518 eV per atom, from bcc Ba (space group Im-3m) and trigonal Se (space group P3_121).", "Magnetism: no moments.", "r²SCAN had relaxed the crystal to 36.71 Å³ per atom.", "Band gap (r²SCAN0): 3.73 eV, indirect, from Γ to X. The least direct gap is 3.98 eV, at X. On this structure r²SCAN's gap is 2.38 eV, and its least direct gap is 2.58 eV."]}, "run_times": {"this_calculation": ["r²SCAN single point, 3 runs (2 atoms): from 1 s (4×4×4 k-mesh) to 3 s (5×5×5 k-mesh, spin-polarised) on 4 vCPUs (Intel Xeon), summing to 6 s.", "r²SCAN relaxation, 2 runs (2 atoms): 4 s (5×5×5 k-mesh, 4 steps) and 4 s (8×8×8 k-mesh, 3 steps) on 4 vCPUs (Intel Xeon).", "r²SCAN0 relaxation (2 atoms, 4×4×4 k-mesh, 4 steps): 50 s on 16 vCPUs (Intel Xeon).", "r²SCAN single point with band energies, 3 runs (2 atoms, 5×5×5 k-mesh): from 1 s (bands at 11 k-points) to 3 s (bands at 12 k-points) on 4 vCPUs (Intel Xeon), summing to 6 s.", "r²SCAN0 single point with band energies (2 atoms, 5×5×5 k-mesh, bands at 2 k-points): 7 s on 16 vCPUs (Intel Xeon).", "Together these used 17 vCPU-minutes."]}}